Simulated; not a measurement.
{"formula": "Mn2OF3", "space_group": "Cmcm", "property": "altermagnetism and spin splitting", "method": {"name": "r²SCAN+U (U = 1.7 eV on Mn)", "program": "dft", "known_error": "Its classing of a given order agreed with a second analysis for all 137 antiferromagnets in our tests, so it is as sure as the calculated order and structure."}, "notes": ["The remaining notes are on the crystal's structure and ground state.", "In our tests on five chlorides and bromides, the gap in r²SCAN with a U was up to 1.5 eV too narrow. We have tested no fluoride, whose gap may be several eV too narrow.", "r²SCAN+U can choose the wrong magnetic order, or give one to a crystal that really has none."], "caution": "The crystal's structure or ground state is in some doubt; see the notes after the results.", "values": {"is_altermagnet": false, "largest_spin_moment_within_a_sphere_μB": 4.02, "best_other_order_less_best_altermagnet_meV_per_magnetic_atom": -20}, "structure": {"cell": {"a": 7.009, "b": 6.683, "c": 12.338}, "sites": [["Mn", "4a", 0, 0, 0], ["Mn", "4c", 0, 0.0119, 0.25], ["Mn", "8f", 0, 0.4596, 0.6249], ["O", "8f", 0, 0.1627, 0.6262], ["F", "8e", 0.2928, 0, 0], ["F", "8f", 0, 0.2183, 0.1298], ["F", "8g", 0.1972, 0.5276, 0.25]], "relaxed_in": "r²SCAN+U (U = 1.7 eV on Mn)", "starting_structure": "a calculated one from the Materials Project"}, "ground_state": {"method": "r²SCAN+U", "program": "dft", "energy_above_hull_meV_per_atom": 50, "magnetic_order": "antiferromagnetic"}, "notes_on_the_results": {"notes": ["In the calculated order, spins are parallel out to 3.51 Å, and opposed in all of the Mn2–Mn3 pairs at 3.83 Å and in all of the Mn1–Mn3 pairs at 3.84 Å. An element's sites are numbered as they come in the structure. The real crystal's pattern can be another.", "It isn't an altermagnet, since a translation takes one spin's atoms to the other's, which makes the two spins' bands the same at every k-point. Of the orders that were searched, the best altermagnet lies 20 meV per Mn higher. That compares the best order of each sort on the structure and k-points of the search's rougher runs, and so leaves out what each gains by relaxing.", "The remaining notes are on the crystal's structure and ground state.", "Another structure of this formula, one from the Materials Project in space group Imma, lies 19 meV per atom below the crystal."]}}